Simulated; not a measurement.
{"formula": "V2CrPt9", "space_group": "P4/mmm", "property": "plasma frequency and Fermi velocity", "method": {"name": "r²SCAN", "program": "The DFT code and BoltzTraP2 26.3.1", "known_error": "In our tests on 28 metals, its plasma frequencies missed the measured ones by 13% in the median and were mostly too high, most of all in the magnets Fe and FeSn, at 1.7 and 2.6 times the measured."}, "notes": ["BoltzTraP2 interpolated the bands from 1836 irreducible k-points. The sums over the Fermi surface are at 300 K, without spin–orbit coupling. The plasma frequency is Drude's, unscreened. All electrons are taken to have one mean free path λ, which isn't calculated. Correlations that make electrons heavier are left out.", "These are the figures of the magnetic order that is given, and can change much with that order.", "The remaining notes are on the crystal's structure and ground state.", "r²SCAN can give a metal moments that are too large, or that the real one lacks, and can choose the wrong order."], "caution": "The crystal's structure or ground state is in some doubt; see the notes after the results.", "structure": {"cell": {"a": 3.891, "c": 11.72}, "sites": [["V", "2g", 0, 0, 0.3296], ["Cr", "1a", 0, 0, 0], ["Pt", "1c", 0.5, 0.5, 0], ["Pt", "2e", 0, 0.5, 0.5], ["Pt", "2h", 0.5, 0.5, 0.3349], ["Pt", "4i", 0, 0.5, 0.1699]], "relaxed_in": "r²SCAN", "starting_structure": "a calculated one from the Alexandria database"}, "values": {"plasma_frequency_eV": 4.04, "rms_fermi_velocity_1e5_m_per_s": 3.24, "resistivity_times_mean_free_path_1e-16_ohm_m2": 11.2, "lowest_plasma_frequency_eV": 3.35, "highest_plasma_frequency_eV": 4.34, "resistivity_times_mean_free_path_along_best_axis_1e-16_ohm_m2": 9.58, "resistivity_times_mean_free_path_along_worst_axis_1e-16_ohm_m2": 16.6, "spin_polarisation_of_current_percent": 17}, "ground_state": {"method": "r²SCAN", "program": "dft", "energy_above_hull_meV_per_atom": 0, "magnetic_order": "ferromagnetic", "kind_of_order_is_decided_in_this_method": false}, "notes_on_the_results": {"notes": ["The plasma frequency is 4.34 eV in the ab plane and 3.35 along c, with a root mean square of 4.04.", "The resistivity times λ is 9.58 × 10⁻¹⁶ Ω m² in the ab plane and 16.6 along c, with a harmonic mean of 11.2.", "The mean plasma frequency is 3.08 eV for the majority spin and 2.61 eV for the minority spin, which add in squares. In these sums the two spins have 0.67 and 0.21 states per eV and atom, with root-mean-square velocities of 2.84 and 4.28 × 10⁵ m/s. With one relaxation time, the current's spin polarisation is 17%, in favour of the majority spin.", "The remaining notes are on the crystal's structure and ground state.", "The magnetic order is undecided, since the lowest states are too close to rank with confidence."]}, "run_times": {"this_property": ["r²SCAN single point with band energies, 14 runs (12 atoms, 648 k-points, spin-polarised): from 16 s (bands at 56 k-points) to 60 s (bands at 320 k-points) on 16 vCPUs (AMD EPYC), summing to 9.4 min.", "BoltzTraP2, band interpolation and Boltzmann transport, 5 runs (12 atoms): from 6 s (24 bands, 56 irreducible k-points) to 37 s (25 bands, 1,836 irreducible k-points) on 4 vCPUs (AMD EPYC), summing to 74 s.", "Together these used 2.6 vCPU-hours."]}}